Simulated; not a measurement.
{"formula": "La4As3F", "space_group": "Cmmm", "property": "electric field gradients and quadrupole couplings", "method": {"name": "r²SCAN+rVV10", "program": "dft", "known_error": "In our tests on 74 crystals, 83 quadrupole couplings of various elements lay typically 10% from the measured ones, and within 25% four times in five, though small ones can be far off."}, "notes": ["The gradients are for atoms at rest. Vzz is the tensor's principal value of largest size. A coupling is the size of eQVzz/h, for the isotope's tabulated quadrupole moment Q (Stone, IAEA, INDC(NDS)-0833, 2021). A site's number counts its element's sites in the structure's order."], "caution": "Some of these results are doubtful; see the notes after them.", "values": {"sites": {"La1": {"Vzz_1e21_V_per_m2": -17.9, "asymmetry": 0.26, "isotope": "139La", "quadrupole_coupling_size_MHz": 88.9, "highest_NQR_line_MHz": 18.9}, "La2": {"Vzz_1e21_V_per_m2": 15.8, "asymmetry": 0.04, "isotope": "139La", "quadrupole_coupling_size_MHz": 78.9, "highest_NQR_line_MHz": 16.9}, "As1": {"Vzz_1e21_V_per_m2": 1.73, "asymmetry": 0.15, "Vzz_axis": "along a", "isotope": "75As", "quadrupole_coupling_size_MHz": 13.0, "highest_NQR_line_MHz": 6.53}, "As2": {"Vzz_1e21_V_per_m2": 2.21, "asymmetry": 0.74, "Vzz_axis": "at 44° to its shortest bond (to La)", "isotope": "75As", "quadrupole_coupling_size_MHz": 16.6, "highest_NQR_line_MHz": 9.04}, "F": {"Vzz_1e21_V_per_m2": 0.55, "asymmetry": 0.36}}}, "structure": {"cell": {"a": 8.465, "b": 11.946, "c": 4.277}, "sites": [["La", "4g", 0.2516, 0, 0], ["La", "4j", 0, 0.2467, 0.5], ["As", "2c", 0.5, 0, 0.5], ["As", "4e", 0.25, 0.25, 0], ["F", "2d", 0, 0, 0.5]], "relaxed_in": "r²SCAN+rVV10", "starting_structure": "a calculated one from the Alexandria database"}, "ground_state": {"method": "r²SCAN+rVV10", "program": "dft", "energy_above_hull_meV_per_atom": 92, "magnetic_order": "none"}, "notes_on_the_results": {"notes": ["By Löwdin's projections, As1's p orbital along the axis of Vzz holds 1.29 electrons, and the two across it 1.29 each on average; As2's p orbital along the axis of Vzz holds 1.31 electrons, and the two across it 1.31 each on average. These counts move charge from anions to cations, so they compare only between sites with like neighbours, and to about 0.03 electron. In our tests an imbalance of under 0.2 electron followed the gradient poorly.", "At La1, La2 and F, a coarser mesh of k-points may change the gradient by up to a quarter, or by 0.04 × 10²¹ V/m² where it is small."]}, "run_times": {"this_property": ["r²SCAN+rVV10 single point with electric field gradients, 2 runs (8 atoms): 22 s (864 k-points) and 45 s (1,920 k-points) on 16 vCPUs (Intel Xeon).", "r²SCAN+rVV10 single point (8 atoms, 384 k-points): 43 s on 4 vCPUs (Intel Xeon).", "Together these used 21 vCPU-minutes."]}}